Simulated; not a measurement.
{"formula": "CeSiO4", "space_group": "I4_1/amd", "property": "point defect", "of": {"defect": "Nb on Ce's site"}, "method": {"name": "DD-RSH-CAM supercell at one k-point, with the atoms held where r²SCAN left them after a search in PBEsol, and corrected for its size", "program": "VASP 6.6.1, with our DFT code for the band gap and the permittivities, and pydefect 0.10.1 for the correction", "known_error": "Seventeen donors' levels were 0.19 eV from measured ones on average, but the six deeper than 0.1 eV were 0.4 off and the worst 1.7."}, "notes": ["Charges from +1 to −1 were calculated, in a supercell of 72 atoms whose images lie 9.9 Å apart. There, at one mean-value k-point, away from Γ, VASP relaxed ten defect structures with PBEsol, and then, with r²SCAN, the best at each charge that the defect held. A relaxation stops, often at its first step in the second functional, once it is predicted to gain under 4 meV more in the first or 8 meV in the second, and that gain is counted. One that runs out of steps may have up to 50 meV left. The size correction (after Kumagai and Oba) uses a static permittivity of 16 to 22 by axis.", "Only the nearest neighbours are listed, so longer bonds may be left out.", "The remaining notes are on the crystal's structure and ground state.", "The gap in r²SCAN is typically 20 to 30% too narrow, by our tests."], "caution": "Some of these results are doubtful; see the notes after them.", "values": {"host_band_gap_eV": 5.43, "stable_charges": [1, 0], "further_charges_may_be_stable": true, "transition_levels": [{"charges": "+1/0", "above_valence_band_eV": 3.32, "below_conduction_band_eV": 2.11}]}, "structure": {"origin_choice": 2, "cell": {"a": 6.996, "c": 6.234}, "sites": [["Ce", "4a", 0, 0.75, 0.125], ["Si", "4b", 0, 0.25, 0.375], ["O", "16h", 0, 0.0712, 0.2066]], "relaxed_in": "r²SCAN", "starting_structure": "a measured one from the Crystallography Open Database"}, "ground_state": {"method": "r²SCAN", "program": "our DFT code", "energy_above_hull_meV_per_atom": 22, "magnetic_order": "none"}, "notes_on_the_results": {"notes": ["VASP then ran DD-RSH-CAM on two of the defect's structures and on the perfect cell, with the atoms held. Those are the states that were stable in r²SCAN or might become so, with any other spin that lay lowest in PBEsol but that neither of the two could hold, and the hybrid hasn't tested any other charge. The valence-band top is the perfect cell's highest level, moved by r²SCAN's step from its k-point to the true top, and the gap of 5.4 eV is DD-RSH-CAM's by our DFT code. DD-RSH-CAM's share of exact exchange falls from 100% at short range to 19% at long range, which is the inverse of the crystal's electronic permittivity, and is half way between at 0.3 Å. Where a band edge is made of f levels, DD-RSH-CAM's gap can be far too wide. In our tests of CeO₂ and ThO₂, whose f shells are empty, it is 5.0 and 7.3 eV, where HSE06 gives 3.6 and 6.1.", "As the Fermi level rises through the gap, the defect's charge goes from +1 to 0. (+1/0) lies 3.32 eV above the valence-band top and 2.11 eV below the conduction-band bottom. No negative state was found to be stable in the gap (but no starting structure put a second electron into the first one's distortion).", "Counting from the valence-band top, the study from r²SCAN's energies, in HSE06's gap of 3.2 eV, has (+1/0) at 2.48 eV. That puts (+1/0) 0.70 eV below HSE06's conduction-band bottom. That study's energy at a charge of 0 isn't plain r²SCAN's, whose self-interaction tends to spread a carrier. The trapped electron's energy is taken from its orbital, as calculated in the same structure without that carrier.", "At a charge of +1, it has 8 O at 2.11 to 2.23 Å, where Ce had 8 O at 2.30 to 2.42 Å. At a charge of 0, with one unpaired electron and 98% of the atoms' spin on one Ce, it has 8 O at 2.08 to 2.25 Å, where Ce had 8 O at 2.30 to 2.42 Å.", "At a charge of 0, DD-RSH-CAM leaves a force of 1.0 eV/Å, net of any in the perfect cell, on an atom, so that state might gain up to some tenths of an eV by relaxing. With self-interaction taken out, the study in r²SCAN traps an electron 0.70 eV from the conduction-band bottom, at a charge of 0. Methods can differ by half an eV or more on such a carrier, even on one structure.", "Where Nb has a partly filled d or f shell, its levels are less sure, since its structures and spins come from semilocal functionals, and a hybrid too can misplace such a shell. Much of the conduction-band bottom lies on Ce, whose 4f levels r²SCAN misplaces, so the defect's levels are less sure than usual. At a charge of −1 the extra electrons spread widely from each of the search's usual starting structures that settled in PBEsol, whose conduction band lies too low. A DX centre isn't ruled out."]}, "run_times": {"this_property": ["Our DFT code, r²SCAN DFPT permittivity and Born charges with their ground state (12 atoms, 5×5×5 k-mesh, 6×6×6 k-mesh for the field's response in a reduced basis, 12×12×12 k-mesh for the sum of the electric susceptibility): 90 s on 16 vCPUs (AMD EPYC).", "Our DFT code, RPA@r²SCAN dielectric matrix at one q-point with its ground state (12 atoms, 4 k-points, 636 empty bands, 150 eV screening cutoff): 15 s on 16 vCPUs (Intel Xeon).", "Our DFT code, DD-RSH-CAM single point (12 atoms, 4×4×4 k-mesh): 22 s on 16 vCPUs (Intel Xeon).", "Our DFT code, DD-RSH-CAM's screened stand-in single point with band energies (12 atoms, 4×4×4 k-mesh, bands at 3 k-points): 37 s on 16 vCPUs (Intel Xeon).", "Our DFT code, r²SCAN single point (12 atoms, 4×4×4 k-mesh): 7 s on 4 vCPUs (Intel Xeon 6975P-C).", "Our DFT code, HSE06 single point with band energies (12 atoms, 4×4×4 k-mesh, bands at 3 k-points): 31 s on 16 vCPUs (Intel Xeon).", "Our DFT code, r²SCAN single point with band energies (12 atoms, 5×5×5 k-mesh, bands at 4 k-points): 8 s on 4 vCPUs (Intel Xeon).", "Our DFT code, r²SCAN DFPT Γ-point phonons, permittivity and Born charges with their ground state (12 atoms, 5×5×5 k-mesh, 6×6×6 k-mesh for the field's response in a reduced basis, 12×12×12 k-mesh for the sum of the electric susceptibility): 4.5 min on 16 vCPUs (Intel Xeon).", "pydefect, finite-size charge corrections, 16 runs: 1 to 3 s each on 4 vCPUs (AMD EPYC), summing to 36 s.", "Its runs, timed or not, include those on the perfect crystal, and the semilocal search for the defect's structures."]}}